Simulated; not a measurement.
{"material": "P6₃/mmc Ti₃SiC₂(0001) on Cmcm Fe₃Al₂Si₄(001)", "family": "joints between two conductors", "design": {"substrate": "Fe3Al2Si4", "film": "Ti3SiC2", "fit": 1}, "method": "One abrupt interface between two stoichiometric slabs in vacuum, at 0 K, with the film strained to the substrate. Each crystal was relaxed beforehand in r²SCAN+rVV10 in VASP. The learned potential PET-MAD ranked its faces and endings, and with D3 chose the arrangement, and but for a ferromagnet set the film's thinning and inner displacements and each slab's far face, which DFT holds as they are. r²SCAN+rVV10 in our DFT code (PAW, 480 eV, dipole correction) relaxed up to 6 Å on each side of the interface, and the same atoms of each slab alone, for up to three pairs of endings. The values are those of the pair with the highest work of separation less what its two cuts cost in the potential.", "check_against_measurements": {"summary": "The works were compared with published values for 30 pairs. The 6 pairs of solid elements, whose values rest on estimated surface energies, were 0.27 J/m² off (root mean square), but the 24 of a metal on a carbide, nitride or boride, mostly measured as liquid drops and then raised by 28% (the median by which the solid metals' calculated surface energies exceed their liquids' measured surface tensions), were 1.3 J/m² too high on average, and their differences hardly beat predicting none (1.15 against 1.26 J/m²). The work functions of 41 faces, nearly all of elements, were 0.31 eV off, and 0.11 eV too low on average. Works between other compounds, and the distance, are unchecked. About a fifth of the library was added after this comparison: most of its magnets, ordered alloys and semimetals, every crystal of over 24 atoms, and those with Pr, Nd or a noble gas.", "properties": {"work of separation": {"bar": "missed, with an error in a change of 1.18 J/m², against a bar of 0.45 and 1.44 for predicting no change", "least_change_taken_as_resolved": "1.45 J/m²"}, "contact potential": {"bar": "missed, with an error in a change of 0.41 eV, against a bar of 0.30 and 0.82 for predicting no change", "least_change_taken_as_resolved": "0.45 eV"}}}, "known_limit": "Where a line on other endings gives only their values, their warnings weren't printed. Such an ending may have a field, charge in its bands, next to no gap or rearranged atoms, as about half of those in a test of junctions did.", "warnings": ["Nothing tests whether the two crystals would react, or whether this interface could be grown. Other faces, endings or oxygen contents can give very different values."], "caution": "Some of these results are doubtful; see the notes after them.", "substrate": {"formula": "Fe3Al2Si4", "space_group": "Cmcm", "lattice_lengths_A": [3.621, 12.104, 9.961], "face": "(001)", "cells_in_the_ending": 1, "outer_planes_before_relaxing": "Si₂, FeAl at 1.3 Å, FeSi₂ at 2.6 Å", "bare_work_function_eV": 4.57}, "film": {"formula": "Ti3SiC2", "space_group": "P6_3/mmc", "lattice_lengths_A": [3.066, 3.066, 17.651], "face": "(0001)", "cells_in_the_ending": 1, "outer_planes_before_relaxing": "Ti, C at 1.1 Å, Ti at 2.4 Å", "bare_work_function_eV": 4.81}, "fit": "8 cells of Ti₃SiC₂(0001) on 3 of Fe₃Al₂Si₄(001), with [14-50] along [310], in 65.7 Å² and 177 atoms; the film is strained by +2.3% and −1.3% in the plane and −0.3% along its normal", "values": {"work_of_separation_J_per_m2": 4.33, "shortest_distance_across_A": 2.47, "contact_potential_eV": 0.23}, "standard_errors": {}, "definitions": {"work_of_separation_J_per_m2": "The energy to part the interface into two relaxed slabs, with the film still strained.", "shortest_distance_across_A": "The shortest distance between an atom of the substrate and one of the film.", "contact_potential_eV": "The film's work function less the substrate's, on the bare faces that join."}, "search": ["the learned potential PET-MAD, with D3's dispersion, relaxed 48 placings of 6 pairs of endings, and has a work of separation of 4.77 J/m² for this one", "Fe₃Al₂Si₄ ends, before relaxing and in one cell of its face, in Si₂, FeAl at 1.3 Å, FeSi₂ at 2.6 Å", "Ti₃SiC₂ ends, before relaxing and in one cell of its face, in Ti, C at 1.1 Å, Ti at 2.4 Å"], "other_endings": ["in the same DFT with Fe₃Al₂Si₄ ending in FeAl, FeSi₂ at 1.4 Å, FeAl at 2.7 Å, which ranks 0.22 J/m² behind: contact potential +0.78 eV and work of separation 4.11 J/m²", "in the same DFT with Fe₃Al₂Si₄ ending in Si, FeAl at 1.0 Å, FeSi₂ at 2.4 Å, which ranks 0.46 J/m² behind: contact potential −0.39 eV and work of separation 3.94 J/m²"], "bonding": "shortest distance across 2.47 Å (Ti–Si, the film's atom first); contacts within 1.17 times their covalent radii and 0.7 Å of both atoms' shortest: Ti–Si 27.4 per nm² at 2.47–3.06 Å, Ti–Al 7.6 per nm² at 2.91–3.12 Å, Ti–Fe 3.0 per nm² at 3.21–3.25 Å", "structure": {"cell_A": [[5.431, 6.052, 0.0], [-5.431, 6.052, 0.0], [0.0, 0.0, 44.8]], "symbols": "Al Fe Fe Si Si Fe Al Si Si Al Fe Fe Si Si Fe Al Si Si Al Fe Fe Si Si Fe Al Si Si Al Fe Fe Si Si Fe Al Si Si Al Fe Fe Si Si Fe Al Si Si Al Fe Fe Si Si Fe Al Si Si Al Fe Fe Si Si Fe Al Si Si Al Fe Fe Si Si Fe Al Si Si Al Fe Fe Si Si Fe Al Si Si Si Ti C Ti C Ti Si Ti C Ti C Ti Si Ti C Ti C Ti Si Ti C Ti C Ti Si Ti C Ti C Ti Si Ti C Ti C Ti Si Ti C Ti C Ti Si Ti C Ti C Ti Si Ti C Ti C Ti Si Ti C Ti C Ti Si Ti C Ti C Ti Si Ti C Ti C Ti Si Ti C Ti C Ti Si Ti C Ti C Ti Si Ti C Ti C Ti Si Ti C Ti C Ti", "substrate_atoms": 81, "positions_from_the_learned_potential_A": [[-0.0, 6.75, 6.77], [-3.62, 4.32, 7.01], [1.81, 7.82, 8.16], [0.0, 9.13, 7.79], [0.0, 11.53, 8.04], [-3.62, 4.23, 9.36], [-0.0, 6.73, 9.51], [1.81, 8.24, 10.44], [-0.0, 9.93, 10.7], [-3.62, 5.36, 11.67], [-0.0, 7.86, 11.83], [-0.0, 10.32, 13.07], [1.81, 8.97, 13.07], [1.81, 6.61, 13.07], [-0.0, 7.86, 14.31], [-3.62, 5.36, 14.47], [-0.01, 9.91, 15.36], [1.82, 8.22, 15.66], [0.02, 6.75, 16.61], [-3.68, 4.23, 16.71], [1.79, 7.81, 17.98], [-0.01, 9.15, 18.0], [-0.01, 11.53, 18.07], [-3.48, 4.13, 19.09], [-0.25, 6.66, 19.44], [1.57, 8.29, 20.3], [0.1, 10.38, 20.35], [-3.62, 6.75, 6.77], [3.62, 4.32, 7.01], [-1.81, 7.82, 8.16], [1.81, 3.07, 7.79], [1.81, 5.48, 8.04], [3.62, 4.23, 9.36], [-3.62, 6.73, 9.51], [-1.81, 8.24, 10.44], [1.81, 3.88, 10.7], [3.62, 5.36, 11.67], [-3.62, 7.86, 11.83], [1.81, 4.27, 13.07], [-1.81, 8.97, 13.07], [-1.81, 6.61, 13.07], [-3.62, 7.86, 14.31], [3.62, 5.36, 14.47], [1.82, 3.87, 15.44], [-1.81, 8.22, 15.67], [-3.68, 6.76, 16.61], [3.67, 4.25, 16.82], [-1.79, 7.74, 17.95], [1.9, 3.1, 18.0], [1.83, 5.49, 17.88], [3.47, 4.4, 19.34], [-3.36, 6.39, 19.51], [-1.97, 8.35, 20.26], [1.92, 5.7, 20.39], [3.62, 6.75, 6.77], [0.0, 4.32, 7.01], [0.0, 1.76, 8.16], [-1.81, 3.07, 7.79], [-1.81, 5.48, 8.04], [-0.0, 4.23, 9.36], [3.62, 6.73, 9.51], [0.0, 2.19, 10.44], [-1.81, 3.88, 10.7], [-0.0, 5.36, 11.67], [3.62, 7.86, 11.83], [-1.81, 4.27, 13.07], [-0.0, 2.92, 13.07], [-0.0, 0.56, 13.07], [3.62, 7.86, 14.31], [-0.0, 5.36, 14.47], [-1.82, 3.86, 15.42], [0.0, 2.21, 15.69], [3.66, 6.76, 16.68], [-0.01, 4.23, 16.86], [0.1, 1.75, 18.1], [-1.72, 3.02, 18.1], [-1.88, 5.39, 17.67], [0.51, 4.26, 19.48], [4.07, 6.92, 19.9], [0.83, 2.21, 20.35], [-1.59, 4.29, 20.3], [1.29, 5.58, 38.03], [2.21, 4.06, 35.87], [0.4, 4.06, 34.76], [1.3, 5.58, 33.49], [2.21, 4.06, 32.2], [0.41, 4.06, 31.1], [1.34, 5.58, 29.08], [0.4, 4.06, 27.07], [2.21, 4.06, 25.98], [1.3, 5.56, 24.68], [0.41, 4.06, 23.37], [2.19, 4.0, 22.24], [-1.43, 10.12, 38.03], [-0.51, 8.6, 35.87], [-2.32, 8.6, 34.76], [-1.41, 10.12, 33.49], [-0.5, 8.6, 32.2], [-2.31, 8.6, 31.1], [-1.38, 10.12, 29.08], [-2.31, 8.6, 27.07], [-0.51, 8.59, 25.98], [-1.42, 10.09, 24.69], [-2.31, 8.6, 23.42], [-0.45, 8.58, 22.32], [-1.43, 4.06, 38.03], [-0.51, 2.55, 35.87], [3.11, 8.6, 34.76], [-1.41, 4.06, 33.49], [-0.5, 2.55, 32.2], [3.12, 8.6, 31.1], [-1.38, 4.06, 29.08], [3.12, 8.6, 27.07], [-0.51, 2.55, 25.97], [-1.42, 4.08, 24.67], [3.09, 8.64, 23.44], [-0.57, 2.56, 22.35], [1.29, 2.55, 38.03], [-3.23, 7.09, 35.87], [0.4, 1.04, 34.76], [1.3, 2.55, 33.49], [-3.22, 7.09, 32.2], [0.41, 1.04, 31.1], [1.34, 2.55, 29.08], [0.4, 1.04, 27.07], [-3.22, 7.09, 25.97], [1.3, 2.55, 24.68], [0.39, 1.04, 23.43], [-3.23, 7.13, 22.32], [-1.43, 7.09, 38.03], [-0.51, 5.58, 35.87], [-2.32, 5.58, 34.76], [-1.41, 7.09, 33.49], [-0.5, 5.58, 32.2], [-2.31, 5.58, 31.1], [-1.38, 7.09, 29.08], [-2.31, 5.57, 27.07], [-0.51, 5.57, 25.97], [-1.41, 7.08, 24.66], [-2.31, 5.58, 23.35], [-0.46, 5.55, 22.25], [4.0, 7.09, 38.03], [4.92, 5.58, 35.87], [3.11, 5.58, 34.76], [4.02, 7.09, 33.49], [4.93, 5.58, 32.2], [3.12, 5.58, 31.1], [4.05, 7.09, 29.08], [3.12, 5.57, 27.07], [4.93, 5.57, 25.98], [4.02, 7.09, 24.71], [3.1, 5.52, 23.44], [4.87, 5.59, 22.4], [-4.14, 5.58, 38.03], [-3.23, 4.06, 35.87], [0.4, 10.11, 34.76], [-4.13, 5.58, 33.49], [-3.22, 4.06, 32.2], [0.41, 10.12, 31.1], [-4.1, 5.58, 29.08], [0.4, 10.11, 27.07], [-3.22, 4.07, 25.97], [-4.12, 5.58, 24.67], [0.39, 10.12, 23.45], [-3.28, 4.07, 22.21], [1.29, 8.6, 38.03], [2.21, 7.09, 35.87], [0.4, 7.09, 34.76], [1.3, 8.6, 33.49], [2.21, 7.09, 32.2], [0.41, 7.09, 31.1], [1.34, 8.6, 29.08], [0.4, 7.09, 27.07], [2.21, 7.09, 25.98], [1.3, 8.62, 24.69], [0.4, 7.07, 23.41], [2.24, 7.1, 22.43]], "relaxed_positions_A": [[-0.0, 6.75, 6.77], [-3.62, 4.32, 7.01], [1.81, 7.82, 8.16], [0.0, 9.13, 7.79], [0.0, 11.53, 8.04], [-3.62, 4.23, 9.36], [-0.0, 6.73, 9.51], [1.81, 8.24, 10.44], [-0.0, 9.93, 10.7], [-3.62, 5.36, 11.67], [0.0, 7.86, 11.83], [0.0, 10.32, 13.07], [1.81, 8.97, 13.07], [1.81, 6.61, 13.07], [0.0, 7.86, 14.31], [-3.62, 5.36, 14.47], [-0.0, 9.9, 15.37], [1.82, 8.22, 15.67], [0.02, 6.74, 16.63], [-3.67, 4.23, 16.73], [1.78, 7.81, 17.98], [-0.02, 9.15, 18.03], [-0.01, 11.54, 18.09], [-3.51, 4.12, 19.11], [-0.21, 6.67, 19.47], [1.61, 8.32, 20.35], [0.14, 10.41, 20.41], [-3.62, 6.75, 6.77], [3.62, 4.32, 7.01], [-1.81, 7.82, 8.16], [1.81, 3.07, 7.79], [1.81, 5.48, 8.04], [3.62, 4.23, 9.36], [-3.62, 6.73, 9.51], [-1.81, 8.24, 10.44], [1.81, 3.88, 10.7], [3.62, 5.36, 11.67], [-3.62, 7.86, 11.83], [1.81, 4.27, 13.07], [-1.81, 8.97, 13.07], [-1.81, 6.61, 13.07], [-3.62, 7.86, 14.31], [3.62, 5.36, 14.47], [1.83, 3.86, 15.45], [-1.8, 8.22, 15.68], [-3.66, 6.76, 16.64], [3.68, 4.25, 16.83], [-1.79, 7.76, 17.99], [1.89, 3.11, 18.04], [1.84, 5.5, 17.93], [3.48, 4.41, 19.38], [-3.38, 6.39, 19.54], [-1.93, 8.35, 20.31], [1.9, 5.64, 20.46], [3.62, 6.75, 6.77], [0.0, 4.32, 7.01], [0.0, 1.76, 8.16], [-1.81, 3.07, 7.79], [-1.81, 5.48, 8.04], [-0.0, 4.23, 9.36], [3.62, 6.73, 9.51], [0.0, 2.19, 10.44], [-1.81, 3.88, 10.7], [0.0, 5.36, 11.67], [3.62, 7.86, 11.83], [-1.81, 4.27, 13.07], [0.0, 2.92, 13.07], [0.0, 0.56, 13.07], [3.62, 7.86, 14.31], [0.0, 5.36, 14.47], [-1.82, 3.85, 15.42], [0.0, 2.2, 15.7], [3.65, 6.76, 16.7], [-0.0, 4.22, 16.88], [0.1, 1.77, 18.13], [-1.74, 3.01, 18.13], [-1.86, 5.39, 17.74], [0.41, 4.25, 19.51], [4.07, 6.88, 19.97], [0.81, 2.21, 20.41], [-1.66, 4.36, 20.36], [1.26, 5.59, 38.09], [2.18, 4.08, 35.94], [0.37, 4.08, 34.83], [1.27, 5.59, 33.56], [2.18, 4.08, 32.27], [0.38, 4.08, 31.17], [1.31, 5.59, 29.15], [0.37, 4.07, 27.14], [2.18, 4.07, 26.04], [1.27, 5.57, 24.76], [0.37, 4.08, 23.45], [2.17, 4.02, 22.35], [-1.46, 10.13, 38.09], [-0.54, 8.62, 35.94], [-2.35, 8.61, 34.83], [-1.44, 10.13, 33.56], [-0.53, 8.62, 32.27], [-2.34, 8.62, 31.17], [-1.41, 10.13, 29.15], [-2.34, 8.61, 27.14], [-0.54, 8.61, 26.04], [-1.44, 10.11, 24.76], [-2.34, 8.6, 23.49], [-0.47, 8.61, 22.4], [-1.46, 4.08, 38.09], [-0.54, 2.56, 35.94], [3.08, 8.61, 34.83], [-1.44, 4.08, 33.56], [-0.53, 2.56, 32.27], [3.09, 8.62, 31.17], [-1.41, 4.08, 29.15], [3.09, 8.61, 27.14], [-0.53, 2.57, 26.03], [-1.45, 4.09, 24.75], [3.07, 8.64, 23.5], [-0.59, 2.58, 22.41], [1.26, 2.56, 38.09], [-3.26, 7.1, 35.94], [0.37, 1.05, 34.83], [1.27, 2.56, 33.56], [-3.25, 7.1, 32.27], [0.38, 1.05, 31.17], [1.31, 2.56, 29.15], [0.37, 1.05, 27.14], [-3.25, 7.1, 26.04], [1.27, 2.56, 24.76], [0.37, 1.06, 23.49], [-3.25, 7.15, 22.37], [-1.46, 7.1, 38.09], [-0.54, 5.59, 35.94], [-2.35, 5.59, 34.83], [-1.44, 7.1, 33.56], [-0.53, 5.59, 32.27], [-2.34, 5.59, 31.17], [-1.41, 7.1, 29.15], [-2.34, 5.59, 27.14], [-0.53, 5.59, 26.03], [-1.44, 7.09, 24.75], [-2.34, 5.6, 23.42], [-0.52, 5.58, 22.33], [3.97, 7.1, 38.09], [4.89, 5.59, 35.94], [3.08, 5.59, 34.83], [3.99, 7.1, 33.56], [4.9, 5.59, 32.27], [3.09, 5.59, 31.17], [4.02, 7.1, 29.15], [3.09, 5.59, 27.14], [4.9, 5.59, 26.04], [3.99, 7.1, 24.78], [3.08, 5.55, 23.49], [4.88, 5.6, 22.45], [-4.17, 5.59, 38.09], [-3.26, 4.08, 35.94], [0.37, 10.13, 34.83], [-4.16, 5.59, 33.56], [-3.25, 4.08, 32.27], [0.38, 10.13, 31.17], [-4.13, 5.59, 29.15], [0.37, 10.13, 27.14], [-3.25, 4.08, 26.04], [-4.14, 5.59, 24.75], [0.37, 10.14, 23.52], [-3.29, 4.06, 22.32], [1.26, 8.62, 38.09], [2.18, 7.1, 35.94], [0.37, 7.1, 34.83], [1.27, 8.62, 33.56], [2.18, 7.1, 32.27], [0.38, 7.1, 31.17], [1.31, 8.62, 29.15], [0.37, 7.1, 27.14], [2.18, 7.1, 26.04], [1.28, 8.62, 24.77], [0.38, 7.09, 23.47], [2.21, 7.09, 22.46]], "largest_force_eV_per_A": 0.074}, "notes_on_the_results": {"warnings": ["The interface has rearranged, moving an atom of Si in Fe₃Al₂Si₄ by 1.8 Å. The work includes that, and another search could end elsewhere."]}, "run_times": ["structure search with the learned potential PET-MAD and D3 (177 atoms): 363 s on 16 vCPUs (AMD EPYC).", "r²SCAN+rVV10 relaxation of a slab in our DFT code, 7 runs (81 to 177 atoms): 59 to 517 s each on 16 vCPUs (AMD EPYC, Intel Xeon).", "r²SCAN+rVV10 single point of a slab in our DFT code, 7 runs (81 to 177 atoms): 55 to 339 s each on 16 vCPUs (AMD EPYC, Intel Xeon)."]}